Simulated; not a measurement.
{"formula": "Ca2ZnCrN4", "space_group": "Pmn2_1", "property": "surface energy and band edges", "of": {"face": "(1 0 2)", "terminations": ["N (out of ZnCrN2), with N at 0.44 Å, half a plane of Ca at 0.62 Å, Cr (out of ZnCrN) at 1.15 Å and N at 1.29 Å beneath it as cut", "ZnN (out of ZnCrN2), with half a plane of Ca at 0.55 Å, N at 0.89 Å, ZnCrN (out of ZnCrN2) at 1.30 Å and 2 Ca at 1.84 Å beneath it as cut"]}, "method": {"name": "r²SCAN on a slab", "program": "dft"}, "notes": ["The cut isn't flat, but goes round some atoms.", "The cut breaks 14.6 Ca–N (2.45 to 2.62 Å) and 7.3 Zn–N (2.00 to 2.07 Å) bonds per nm², for the two new faces together.", "The slab's two sides differ, so its energy and stress are their means, and any pair of numbers is in the order of the terminations.", "The slab is bare and stoichiometric. A learned potential (PET-OMat) chose its cut.", "The remaining notes are on the crystal's structure and ground state.", "The gap in r²SCAN is typically 20 to 30% too narrow, by our tests."], "caution": "Some of these results are doubtful; see the notes after them.", "structure": {"cell": {"a": 6.658, "b": 5.703, "c": 5.57}, "sites": [["Ca", "4b", 0.2474, 0.2279, 0], ["Zn", "2a", 0, 0.7674, 0.0194], ["Cr", "2a", 0, 0.2055, 0.5236], ["N", "2a", 0, 0.0414, 0.2633], ["N", "2a", 0, 0.9977, 0.7478], ["N", "4b", 0.2215, 0.3647, 0.5513]], "relaxed_in": "r²SCAN", "starting_structure": "a calculated one from the Alexandria database", "slab": {"atoms": 96, "thickness_A": 15.4, "surface_cell": {"a": 5.7, "b": 14.43, "gamma": 90.0}}}, "values": {"mean_surface_energy_J_per_m2": null, "ionisation_energy_eV": null, "electron_affinity_eV": null}, "ground_state": {"method": "r²SCAN", "program": "dft", "energy_above_hull_meV_per_atom": 48, "magnetic_order": "none"}, "notes_on_the_results": {"notes": ["As cut, the slab has an electric field inside, from a polar cut or from charge that passes between its sides, and it wasn't relaxed. Another termination of this face needn't have one. Such a field tilts a slab's levels, and makes its energy depend on its thickness. So its figures are unreliable, and none is given as a value."], "on_the_method": {"known_error": "None applies, since it gives no value."}}, "run_times": {"this_property": ["The learned potential PET-OMat, first guess at the structure, which DFT may not use (16 atoms): 11 s on 4 vCPUs (AMD EPYC).", "The learned potential PET-OMat, screening and relaxations of candidate slabs, 4 runs (at most 128 atoms): from 2.6 min (1 face) to 11 min (12 faces) on 16 vCPUs (Intel Xeon), summing to 22 min.", "r²SCAN relaxation in a fixed cell, 3 runs (6 k-points, cell with vacuum): from 17 s (48 atoms, 4 steps) to 90 s (80 atoms, 5 steps) on 16 vCPUs, summing to 3.0 min.", "r²SCAN single point, 11 runs: from 16 s (48 atoms, 16 k-points, cell with vacuum) to 5.9 min (96 atoms, 40 k-points, cell with vacuum) on 16 vCPUs, summing to 20 min.", "r²SCAN single point, 5 runs: from 24 s (16 atoms, 80 k-points) to 41 s (16 atoms, 72 k-points) on 4 vCPUs, summing to 2.8 min.", "r²SCAN single point with band energies (80 atoms, 12 k-points, bands at 22 k-points, cell with vacuum): 72 s on 16 vCPUs (AMD EPYC).", "r²SCAN single point with band energies, 2 runs (16 atoms, bands at 1 k-point): 15 s (36 k-points) and 25 s (90 k-points) on 4 vCPUs (Intel Xeon).", "HSE06 single point with band energies (16 atoms, 90 k-points, bands at 5 k-points): 30 s on 16 vCPUs (AMD EPYC).", "HSE06 single point (48 atoms, 6 k-points, cell with vacuum): 86 s on 16 vCPUs (AMD EPYC).", "Together these used 13 vCPU-hours.", "These runs were for 5 cuts of its faces together."]}}